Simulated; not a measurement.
{"material": "amorphous Si₄₈N₄₀H₁₂ at 2.403 g/cm³", "family": "covalent amorphous films", "design": {"base": "Si", "second": "N", "second_percent": 40, "third": "H", "third_percent": 12, "fourth": null, "fourth_percent": 0, "packing": 88}, "nominal_atomic_percent": {"H": 12.0, "N": 40.0, "Si": 48.0}, "method": "One cell of this glass, which learned potentials quenched from the melt and DFT then relaxed. One cell's values scatter about the glass's. Springs hindered gas molecules from forming while it was hot, and where there is Si they also hinder any O from bonding to C or H. The density is an input. So fast a quench leaves far more dangling bonds than a real film has, and the composition may really crystallise or unmix. VASP then calculated the cells in r²SCAN+rVV10 at one k-point, without spin. A cell counts as relaxed if no force is over 0.15 eV/Å. A learned potential proposes how the ions follow a strain or a field, and directions in which it slides are pinned. That can leave one cell's modulus a fifth too high. The moduli are Voigt's averages, an upper bound. Neighbours are counted within 0.4 Å of the sum of their covalent radii but not across four-membered rings, and their means are over the atoms other than hydrogen. The mean bond length averages each kind of bond's median, and leaves out bonds to hydrogen. The formation energy is from the elements' crystals and molecules, whose runs had their own cutoff and k-meshes, with no correction. The electrons' responses are plain r²SCAN's. The spectrum is of independent electrons on a finer mesh, with the empty bands raised by HSE06's shift. The index is at 633 nm, from ε∞ in a finite field, with that spectrum's dispersion. A defect's absorption can pull a cell's index below √ε∞.", "check_against_measurements": {"summary": "Against measurements on deposited films, at their measured densities, this method's mean error, and its root-mean-square error in a change, were: Young's modulus 15% high and 31% (9 cases, and 4 with no value); index 31% high and 76% (10 cases, and 7 with no value); dielectric constant κ 4% low and 23% (13 cases, and 1 with no value). Over amorphous materials of all sorts, they were 1% high and 2% for 50 bond lengths, and 1% high and 13% for 53 coordination numbers. The index did no better than predicting no change. No formation energy or thermal conductivity was compared.", "properties": {"Young's modulus": {"bar": "missed, with an error in a change of 31%, against a bar of 22% and 143% for predicting no change", "least_change_taken_as_resolved": "37%"}, "dielectric constant κ": {"bar": "missed, with an error in a change of 23%, against a bar of 15% and 40% for predicting no change", "least_change_taken_as_resolved": "27%"}, "mean bond length": {"bar": "missed, with an error in a change of 2.7% among films, against a bar of 2% and 22% for predicting no change", "least_change_taken_as_resolved": "4%"}, "mean coordination number": {"bar": "missed, with an error in a change of 13% (15% among films), against a bar of 10% and 69% for predicting no change", "least_change_taken_as_resolved": "17%"}}, "failed": {"refractive index": "an error in a change of 76%, against a bar of 3.5% and 18% for predicting no change"}}, "atoms_in_the_cell": {"H": 13, "N": 43, "Si": 52}, "density_g_per_cm3": 2.403, "youngs_modulus_gpa": 141.633, "mean_coordination": 3.484, "mean_bond_length_angstrom": 1.895, "formation_energy_ev_per_atom": -0.632, "pressure_gpa": -3.186, "bulk_modulus_gpa": 89.608, "shear_modulus_gpa": 57.269, "failures": [], "structure_from_the_learned_potential": {"cubic_cell_side_angstrom": 11.278, "positions_angstrom": {"H": [[9.13, 6.299, 7.147], [9.47, 8.349, 8.858], [1.231, 8.594, 5.382], [3.971, 8.961, 6.505], [5.281, 1.873, 8.233], [8.479, 5.216, 3.437], [9.056, 8.479, 6.301], [5.27, 9.882, 9.254], [8.212, 7.616, 9.66], [2.658, 1.584, 4.354], [5.676, 9.691, 4.831], [7.932, 1.305, 0.013], [3.221, 2.127, 8.358]], "N": [[6.004, 5.093, 3.9], [3.08, 3.488, 10.618], [3.03, 9.517, 2.719], [7.733, 2.918, 4.343], [10.405, 4.662, 1.866], [8.278, 11.009, 8.088], [8.565, 8.491, 9.29], [4.863, 0.515, 1.537], [9.161, 1.68, 6.377], [3.099, 7.003, 5.02], [7.404, 3.29, 7.903], [9.793, 1.171, 3.777], [10.137, 3.909, 7.605], [4.534, 8.997, 0.521], [6.466, 1.231, 6.053], [0.852, 2.719, 9.059], [9.222, 9.795, 2.919], [3.961, 5.978, 0.329], [5.144, 2.519, 3.656], [0.861, 5.717, 3.729], [5.444, 3.404, 0.746], [5.082, 3.814, 6.425], [0.337, 8.303, 2.686], [8.16, 10.463, 5.336], [0.73, 2.9, 3.24], [4.816, 6.573, 7.22], [7.486, 1.573, 0.893], [6.488, 7.417, 0.309], [5.388, 4.586, 9.289], [9.472, 6.117, 6.206], [7.223, 7.588, 4.824], [2.981, 2.695, 1.96], [0.406, 5.595, 9.127], [6.188, 9.704, 9.647], [3.079, 4.221, 4.446], [2.886, 4.716, 8.158], [2.174, 7.462, 7.712], [4.913, 7.383, 2.765], [0.983, 5.324, 6.334], [7.099, 10.072, 1.037], [10.26, 3.91, 4.81], [6.677, 8.804, 7.132], [7.039, 0.416, 3.309]], "Si": [[1.587, 5.819, 7.876], [6.152, 9.125, 11.237], [4.873, 7.312, 0.994], [2.513, 3.223, 9.021], [1.316, 9.811, 2.897], [0.412, 11.204, 1.272], [4.545, 4.406, 10.876], [6.017, 2.517, 7.144], [9.731, 5.814, 0.698], [10.911, 4.009, 9.122], [0.583, 8.927, 10.317], [1.959, 10.929, 10.878], [10.775, 3.242, 0.826], [8.999, 7.449, 5.25], [0.424, 6.544, 10.659], [7.449, 9.538, 8.508], [7.399, 4.21, 3.269], [6.382, 6.741, 3.469], [4.532, 4.908, 7.743], [10.065, 10.325, 11.047], [9.484, 0.606, 9.166], [2.402, 2.809, 3.59], [9.001, 2.647, 7.797], [4.614, 2.266, 1.892], [9.307, 2.475, 4.846], [3.522, 7.578, 6.592], [8.641, 9.321, 1.361], [1.409, 8.961, 8.176], [0.646, 0.932, 8.92], [3.759, 10.344, 1.279], [3.348, 7.803, 3.387], [1.594, 10.948, 7.07], [2.177, 5.837, 0.711], [10.946, 1.662, 2.538], [7.994, 0.41, 6.517], [8.895, 4.137, 10.608], [7.813, 7.111, 1.468], [4.811, 4.016, 4.645], [1.996, 3.507, 0.741], [6.597, 0.299, 1.649], [1.378, 6.915, 2.577], [10.322, 8.735, 3.796], [6.478, 7.027, 7.255], [11.138, 4.383, 3.388], [8.609, 11.123, 3.781], [7.128, 4.661, 8.955], [6.508, 1.688, 4.341], [6.913, 9.213, 5.462], [7.201, 3.292, 0.972], [10.579, 4.824, 6.218], [2.054, 5.558, 4.95], [0.618, 9.948, 5.143]]}}, "structure_relaxed_by_dft": {"cubic_cell_side_angstrom": 11.278, "positions_angstrom": {"H": [[9.137, 6.319, 7.149], [9.503, 8.345, 8.841], [1.268, 8.611, 5.35], [3.997, 8.99, 6.529], [5.24, 1.858, 8.224], [8.485, 5.203, 3.418], [9.044, 8.51, 6.22], [5.272, 9.788, 9.211], [8.251, 7.584, 9.636], [2.696, 1.561, 4.385], [5.632, 9.668, 4.821], [7.894, 1.279, 11.253], [3.211, 2.144, 8.342]], "N": [[6.018, 5.091, 3.884], [3.064, 3.487, 10.628], [3.018, 9.518, 2.709], [7.732, 2.912, 4.344], [10.409, 4.666, 1.917], [8.294, 10.994, 8.083], [8.588, 8.467, 9.26], [4.86, 0.52, 1.536], [9.151, 1.68, 6.391], [3.107, 7.02, 5.03], [7.386, 3.284, 7.915], [9.799, 1.161, 3.812], [10.133, 3.915, 7.576], [4.52, 8.988, 0.5], [6.469, 1.237, 6.051], [0.837, 2.746, 9.066], [9.221, 9.781, 2.92], [3.942, 5.969, 0.327], [5.151, 2.524, 3.652], [0.884, 5.727, 3.742], [5.446, 3.411, 0.752], [5.091, 3.829, 6.428], [0.342, 8.29, 2.699], [8.141, 10.466, 5.333], [0.744, 2.892, 3.306], [4.808, 6.581, 7.236], [7.48, 1.553, 0.868], [6.481, 7.41, 0.312], [5.383, 4.584, 9.295], [9.485, 6.15, 6.206], [7.217, 7.601, 4.773], [2.977, 2.707, 1.978], [0.382, 5.633, 9.127], [6.191, 9.665, 9.626], [3.097, 4.227, 4.449], [2.88, 4.742, 8.178], [2.166, 7.493, 7.708], [4.908, 7.386, 2.749], [0.989, 5.335, 6.343], [7.084, 10.064, 1.023], [10.248, 3.92, 4.815], [6.693, 8.792, 7.116], [7.055, 0.416, 3.296]], "Si": [[1.579, 5.843, 7.889], [6.14, 9.113, 11.227], [4.856, 7.308, 0.975], [2.506, 3.239, 9.028], [1.3, 9.825, 2.904], [0.406, 11.221, 1.292], [4.538, 4.4, 10.878], [6.004, 2.514, 7.151], [9.749, 5.788, 0.733], [10.879, 4.041, 9.102], [0.611, 8.96, 10.323], [1.972, 10.956, 10.897], [10.692, 3.195, 0.905], [8.976, 7.433, 5.21], [0.422, 6.571, 10.667], [7.464, 9.521, 8.494], [7.413, 4.195, 3.256], [6.381, 6.744, 3.441], [4.53, 4.914, 7.755], [10.057, 10.328, 11.064], [9.474, 0.595, 9.169], [2.416, 2.793, 3.621], [8.99, 2.663, 7.802], [4.608, 2.271, 1.895], [9.307, 2.478, 4.862], [3.536, 7.6, 6.604], [8.624, 9.312, 1.363], [1.373, 8.994, 8.143], [0.626, 0.956, 8.898], [3.757, 10.343, 1.273], [3.35, 7.812, 3.39], [1.622, 10.995, 7.048], [2.167, 5.813, 0.708], [10.962, 1.664, 2.588], [7.99, 0.408, 6.513], [9.025, 4.063, 10.641], [7.822, 7.099, 1.449], [4.826, 4.024, 4.642], [1.964, 3.48, 0.747], [6.594, 0.292, 1.645], [1.397, 6.913, 2.584], [10.324, 8.709, 3.796], [6.481, 7.018, 7.268], [11.159, 4.388, 3.415], [8.626, 11.116, 3.786], [7.147, 4.681, 8.968], [6.505, 1.676, 4.337], [6.892, 9.215, 5.448], [7.21, 3.274, 0.964], [10.581, 4.84, 6.21], [2.071, 5.562, 4.962], [0.578, 9.933, 5.159]]}}, "run_times": ["melt and quenches on learned NEPs in LAMMPS, and an anneal on PET-MAD-S 1.6, 6 runs (107 to 111 atoms): 4,183 to 10,450 s each on 4 vCPUs (AMD EPYC).", "r²SCAN+rVV10 relaxation in VASP, 6 runs (107 to 111 atoms): 430 to 1,419 s each on 16 vCPUs (AMD EPYC, Intel Xeon).", "r²SCAN response to a field in VASP, 3 runs (108 atoms): 1,183 to 1,389 s each on 16 vCPUs (AMD EPYC, Intel Xeon).", "r²SCAN response to a field in VASP (again, by damped steps, as the Born charges had missed their sum rule), 2 runs (108 atoms): 2,803 to 4,404 s each on 16 vCPUs (AMD EPYC, Intel Xeon).", "r²SCAN+rVV10 force constants in VASP, 3 runs (108 atoms): 725 to 821 s each on 16 vCPUs (AMD EPYC).", "r²SCAN+rVV10 elastic constants in VASP, 6 runs (107 to 111 atoms): 783 to 1,665 s each on 16 vCPUs (AMD EPYC).", "HSE06 levels in VASP, 4 runs (107 to 108 atoms): 90 to 141 s each on 16 vCPUs (AMD EPYC).", "r²SCAN optical spectrum in VASP, 4 runs (107 to 108 atoms): 364 to 766 s each on 16 vCPUs (AMD EPYC).", "r²SCAN response to a field in VASP, with no result: 102 s on 16 vCPUs (AMD EPYC)."]}